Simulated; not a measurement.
{"formula": "CoS", "space_group": "P6_3/m", "property": "magnetic ordering temperature, exchange couplings and magnons", "method": {"name": "r²SCAN linear response, with a classical Monte Carlo", "program": "The DFT code and UppASD 6.0.2"}, "notes": ["The spins are turned slightly, with all the electrons free to relax, and the energy is mapped on E = −Σ J e·e over pairs of unit vectors, so a positive J favours parallel spins.", "The Curie–Weiss temperature is much rougher than an ordering temperature, and can have the wrong sign where couplings compete.", "A coupling's neighbours are the number of such pairs that an atom of its first site has, on average.", "The remaining notes are on the crystal's structure and ground state.", "Without a U, r²SCAN can turn an insulating sulfide or selenide with moments into a metal, as r²SCAN did GaV₄S₈ in our tests, though most such metals had no gap in HSE06 either.", "r²SCAN can give a metal moments that are too large, or that the real one lacks, and can choose the wrong order."], "caution": "Some of these results are doubtful; see the notes after them.", "values": {"neel_temperature_K": 415, "mean_field_temperature_K": 599, "curie_weiss_temperature_K": -901, "model_keeps_the_order": true, "magnon_bandwidth_meV": 208, "fastest_magnon_speed_km_per_s": 75, "mean_spins_with_what_they_induce_μB": {"Co": 1.62}, "chief_couplings": [{"pair": "Co–Co", "distance_Å": 2.58, "neighbours": 2, "spins": "opposed", "J_meV": -45.7}, {"pair": "Co–Co", "distance_Å": 3.68, "neighbours": 2, "spins": "parallel", "J_meV": -7.7}, {"pair": "Co–Co", "distance_Å": 3.83, "neighbours": 4, "spins": "opposed", "J_meV": -20.3}, {"pair": "Co–Co", "distance_Å": 3.88, "neighbours": 2, "spins": "parallel", "J_meV": -10.9}, {"pair": "Co–Co", "distance_Å": 5.36, "neighbours": 4, "spins": "parallel", "J_meV": 1.7}, {"pair": "Co–Co", "distance_Å": 5.36, "neighbours": 4, "spins": "opposed", "J_meV": 0.4}, {"pair": "Co–Co", "distance_Å": 5.81, "neighbours": 2, "spins": "opposed", "J_meV": -2.9}, {"pair": "Co–Co", "distance_Å": 7.36, "neighbours": 2, "spins": "parallel", "J_meV": 3.0}]}, "measured": ["Measured on CoS (P63/mmc): Curie-Weiss temperature -632 K.", "Measured on CoS (P63/mmc): Curie-Weiss temperature -645 K.", "Measured on CoS (P63/mmc): Néel temperature 358 K."], "structure": {"cell": {"a": 8.368, "c": 3.682}, "sites": [["Co", "6h", 0.0462, 0.4231, 0.25], ["S", "6h", 0.1028, 0.7092, 0.25]], "relaxed_in": "r²SCAN", "starting_structure": "a calculated one from the Alexandria database"}, "ground_state": {"method": "r²SCAN", "program": "dft", "energy_above_hull_meV_per_atom": 129, "magnetic_order": "antiferromagnetic"}, "notes_on_the_results": {"notes": ["The state that began with all its spins parallel has moments of quite other sizes, and lies 33 meV per spin above this order in r²SCAN, which is far less than in the model. So its spins don't follow the model, and none of these values can be relied on.", "In this calculation it is a metal.", "All of one atom's couplings add up to: Co +155 meV. In such a sum each counts as positive where it favours this order. The model fades them out between 12 and 24 Å, and each sum is of the faded ones, though the chief couplings are given whole. In the model, parallel spins lie 194 meV per spin above this order, with the structure held.", "In the model this order is stable against every small turn, so no spiral, canting or other order lies lower.", "Couplings that oppose this order cancel 31% of those that favour it. The Monte Carlo's figure is sensitive to errors in that share.", "The magnons are from linear spin-wave theory without anisotropy. The higher magnons would be broadened by the electrons' spin flips.", "The response is on a k-mesh of 504 points, with a smearing of 0.1 eV.", "A metal's distant couplings converge slowly. In our test on 142 metals of up to 16 atoms, by the force theorem, a k-mesh 1.5 times as fine, with the couplings faded out by 36 Å, changed the mean-field temperature by a median 1%. It changed those stiffnesses and magnon speeds that we would give as values by a median 3%, and one in ten by over 14%, and it reversed the order's stability against small turns in 9 of the metals.", "The remaining notes are on the crystal's structure and ground state.", "The crystal lies 129 meV per atom above another structure of this formula, one from our own calculations in space group F-43m."]}, "run_times": {"this_property": ["r²SCAN single point (12 atoms, 128 k-points, spin-polarised, light settings): 24 s on 4 vCPUs (Intel Xeon).", "r²SCAN single point with exchange couplings (12 atoms, 504 k-points, spin-polarised): 9.3 min on 8 vCPUs (Intel Xeon).", "UppASD, classical Heisenberg Monte Carlo temperature scan with the model's ground state and spin waves (6 spins and 4,704 couplings per cell, supercells of some thousands of spins): 5.5 min on 4 vCPUs (Intel Xeon).", "Together these used 98 vCPU-minutes."]}}